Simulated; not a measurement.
{"formula": "Ag2GeSeS2", "space_group": "Cmc2_1", "property": "lattice thermal conductivity", "of": {"temperature_K": 300}, "method": {"name": "the phonons' Boltzmann equation with three-phonon, four-phonon and isotope scattering, and wave-like tunnelling between branches, on forces from r²SCAN", "program": "The DFT code, phono3py 4.13 and FourPhonon 1.3, with our own scripts for the force constants", "known_error": "In our tests near 300 K, some in PBEsol, crystals that were too anharmonic for this method or had imaginary modes came out at 0.3 to 4 times the measured value."}, "notes": ["Se and S are ordered here on sites with like surroundings, over which a real sample may mix them at random. The conductivity is the ordered model's. Scattering by disorder is left out, so the disordered alloy's may be several times lower, above all where it mixes unlike masses.", "Wavevectors q are in the reciprocal axes of the conventional cell.", "The remaining notes are on the crystal's structure and ground state.", "r²SCAN puts Cu's and Ag's filled d levels too high, so such a compound's gap is typically 0.6 to 1.1 eV too narrow, and can close."], "caution": "Some of these results are doubtful; see the notes after them.", "values": {"conductivity_W_per_m_K": null}, "structure": {"cell": {"a": 11.938, "b": 7.113, "c": 6.653}, "sites": [["Ag", "8b", 0.1678, 0.1428, 0], ["Ge", "4a", 0, 0.3344, 0.4588], ["Se", "4a", 0, 0.347, 0.8302], ["S", "8b", 0.1554, 0.1912, 0.3758]], "relaxed_in": "r²SCAN", "starting_structure": "a calculated one, made by putting other elements into a structure from the Materials Project or the Crystallography Open Database and relaxing it with the learned potential PET-OMat"}, "ground_state": {"method": "r²SCAN", "program": "dft", "energy_above_hull_meV_per_atom": 9, "magnetic_order": "none"}, "notes_on_the_results": {"notes": ["The conductivity isn't settled, since at 300 K the calculated widths of its phonons are on average 12.0% of their frequencies, and we trust this perturbation theory only up to 8%. Without four-phonon scattering, whose calculated rates are unsure once they are so high, the mean width would be 7.5%. The fitted force constants give no imaginary phonon.", "The solution itself came to 0.32 W/(m K), as a mean over directions. That and the figures below may be far off, and count as no values. In our tests, crystals that were too anharmonic mostly came out at 0.4 to 0.9 times their measured conductivities, but CuI at 4 times. The force constants were fitted to the forces in 118 randomly displaced supercells, with Born charges found by perturbation theory with r²SCAN.", "By direction, the solution came to 0.30 W/(m K) along a, 0.31 along b and 0.34 along c.", "The heat capacity is 1.64 MJ/(m³ K). In displacements as large as classical thermal motion's, the cubic forces are 23% of the harmonic ones. The strongest bonds set that figure, which says little of a loosely held atom. Over all the modes, most of which carry little heat, the phonons' widths are on average 12.0% of their frequencies, and would be 7.5% without four-phonon scattering. Four-phonon collisions make 38% of the scattering of those that carry the heat.", "Half of the heat is carried by phonons below 22 cm⁻¹, and nine tenths below 212, in a spectrum that reaches 430 and whose widest gap runs from 265 to 369. Half is carried by free paths of over 2.9 nm, in modes that hold 0.52% of the heat capacity. Half is carried by phonons that are faster than 1.3 km/s, and half by those that live longer than 2.0 ps. These medians follow whichever modes still carry the heat, so more scattering can raise them.", "By frequency, in steps of 50 cm⁻¹ from zero, the shares of the heat are 70, 14, 5, 0, 4, 1, 0 and 2%, with 4% above 400. By branch, counted from the lowest at each wavevector, the first 6 carry 16, 30, 11, 3, 3 and 2%, and the other 30 together 35%.", "These are the 8 modes with the largest shares of the heat on this mesh of 810 wavevectors, each with its number of equivalent wavevectors, its frequency, speed and lifetime, and their joint share: branch 2 at q = (0, 0, 1/9), ×2, 8 cm⁻¹, 1.4 km/s, 46 ps, 4.0%; branch 3 at q = (1/5, 0, 0), ×2, 20 cm⁻¹, 3.3 km/s, 8.0 ps, 3.8%; branch 2 at q = (0, 1/9, 0), ×2, 8 cm⁻¹, 1.6 km/s, 36 ps, 3.5%; branch 2 at q = (1/5, 0, 0), ×2, 9 cm⁻¹, 1.6 km/s, 29 ps, 3.2%; branch 2 at q = (0, 1/9, 1/9), ×4, 14 cm⁻¹, 1.7 km/s, 14 ps, 3.1%; branch 3 at q = (0, 1/9, 0), ×2, 20 cm⁻¹, 3.8 km/s, 5.2 ps, 3.0%; branch 2 at q = (1/5, 1/9, 1/9), ×8, 16 cm⁻¹, 1.6 km/s, 8.6 ps, 2.9%; branch 1 at q = (1/5, 0, 0), ×2, 9 cm⁻¹, 1.6 km/s, 21 ps, 2.3%. The modes nearest Γ also stand for the longer waves that the mesh misses, so their shares, and those of the lowest frequencies, depend on the mesh. The four-phonon rates are sampled at random, so the lifetime and share of a mode that is scattered mostly that way can be far off.", "It would be 49% higher without four-phonon scattering, 1% higher with one isotope of each element, and the same by relaxation times, which treat every collision as resisting the flow. Tunnelling between modes gives 51% of it, or 0.16 W/(m K), which is left out of the shares of the heat above. Our own correction for the longest sound waves, which phono3py's mesh samples poorly, gives 8% of the conductivity. In grains of 100 nm, whose walls scatter every phonon, it is 0.30 W/(m K), or 94% as much. Of the heat in those grains, tunnelling aside, half is carried below 27 cm⁻¹ and nine tenths below 221, and the lowest three branches carry 51%. With the bulk crystal's tunnelling, the conductivity within such a grain is 0.28 W/(m K) along a, 0.29 along b and 0.32 along c. Tunnelling isn't calculated again for the mean values without four-phonon scattering, with one isotope of each element and in grains, but is held at 0.16 W/(m K).", "By the fitted force constants, the lowest optical mode at Γ is 24 cm⁻¹, with 85% of its kinetic energy on Ag and 13% on S; and the lowest mode of the waves that double the cell, at q = (0, 0, 1/2), is 16 cm⁻¹, with 77% of its kinetic energy on Ag and 14% on Se. Under 40 cm⁻¹ the fit can be off by tens of cm⁻¹, and can hide a weak instability.", "At 300 K its phonons are strongly damped. Heat then also shifts their frequencies, which is left out, and can change the value by a third or more.", "A separate calculation of its harmonic spectrum, by frozen waves, found no imaginary mode at its own wavevectors."]}, "run_times": {"this_property": ["Drawing of randomly displaced supercells: 1 s on 4 vCPUs (Intel Xeon).", "r²SCAN single point, 108 runs: from 9 s (36 atoms, 9 k-points) to 52 s (60 atoms, 16 k-points) on 16 vCPUs (AMD EPYC), summing to 36 min.", "r²SCAN single point, 14 runs (36 atoms, 2×2×2 k-mesh): 23 to 37 s each on 4 vCPUs (AMD EPYC), summing to 6.5 min.", "r²SCAN DFPT permittivity and Born charges with their ground state (12 atoms, 96 k-points, further k-points of its own for the field's response): 81 s on 16 vCPUs (AMD EPYC).", "phono3py and FourPhonon, phonon Boltzmann transport with three-phonon scattering and randomly sampled four-phonon processes, after a fit of force constants to given forces (12 atoms, 810 three-phonon q-points): 4.0 min on 16 vCPUs (AMD EPYC).", "Together these used 12 vCPU-hours."]}}